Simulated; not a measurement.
{"material": "amorphous Si₀.₆Zr₀.₄O₂ on Ge", "family": "amorphous insulators on silicon, germanium and other cubic channels", "design": {"channel": "Ge", "host": "Si", "guest": "Zr", "share": 0.4, "nitrogen": 0}, "what": "one periodic stack of amorphous Si₀.₆Zr₀.₄O₂ and Ge(001), with two interfaces", "formula": "Zr18Ge88O106Si27", "method": "A stack is periodic, with two abrupt interfaces on Ge(001), and has no native oxide, interlayer, hydrogen or fixed charge. The insulator has just enough extra anions to take the electrons of the faces' cut bonds. The insulator was melted and quenched between the faces by the learned potential PET-MAD, with every mass set to 25 u, under restraints that keep the channel whole, its back bonds free of anions, the anions apart and the film unpolarised. Then r²SCAN relaxed it for up to about eight steps at one k-point, with the channel's inner planes held, and lined up the two sides by the potentials at their atoms. The insulator's edges are medians over 6 cells of the glass alone, which PET-MAD quenched and r²SCAN relaxed. They are from PBE0 with 1/ε∞ of exact exchange, in one snapshot of PET-MAD's zero-point and 300 K vibrations. The channel's edges are HSE06's at r²SCAN's lattice, with the valence edge raised as spin–orbit coupling raises r²SCAN's. The code is our DFT code, but for the channel's lattice and spin–orbit shift and the glass's ε∞, which are VASP's.", "check_against_measurements": {"summary": "This method failed its check, against internal photoemission from one group on 12 channels and photoemission from seven groups on silicon. Between channels, a change in the insulator's conduction edge over the channel's valence edge was 0.68 eV off (root mean square), where 0.5 was allowed and predicting no change gives 0.70. A change of insulator was 0.69 eV off for electrons, against 0.64, and 0.87 for holes, against 0.92. Without silica, both were about twice as far off as predicting no change. Against internal photoemission, the conduction edges of insulators other than silica lay 0.5 eV too low on silicon, on average, and 0.5 eV too high on germanium. Barriers for holes were 0.7 eV too high on average, and Al₂O₃'s and HfO₂'s on silicon 0.9 to 2.3 eV too high. Nine of the alloy channels weren't compared, SiGe among them. The channel's gap, which the barrier for electrons subtracts, is unchecked, as are the density, the permittivity and the bonds.", "properties": {}}, "caveats": ["The potential feels no long-range field, and it sets where the ions near the interface end up, and so the interface's dipole. Melting eight pairs again in r²SCAN moved their mean barriers by up to 0.7 eV, and the standard errors leave that out.", "A stack has a gap if r²SCAN gives it over 0.3 eV at its one k-point. The others are averaged in, and the mean is unsound if they are the majority.", "By our own rule, a cell is partly crystallised if its cations' strongest Bragg peak is over half a perfect crystal's. Glassy ones have 0.15 to 0.4 of it, and some lie between.", "The hybrid's gaps of these glasses can miss those of real films by about 2 eV either way. Silica's is 9.9 eV against a measured 8.9 (Afanas'ev and Stesmans, 2000)."], "this_stack": {"electron_barrier_ev": 2.964, "hole_barrier_ev": 4.159, "r2scan_gap_at_one_k_point_ev": 0.564}, "mean_of_all_stacks": {"electron_barrier_ev": 3.437, "hole_barrier_ev": 3.695, "percent_with_a_gap": 70.0}, "partly_crystallised": false, "strongest_bragg_peak_of_the_cations": 0.176, "mean_atom_of_the_channel_faces": {"bonds_to_insulator_anions": 1.938, "bonds_to_insulator_cations": 0.0, "bonds_along_the_face": 0.0, "share_with_under_four_bonds": 0.062}, "largest_force_left_ev_angstrom": 0.069, "quench_ps": 13.8, "structure_from_learned_potential": {"lattice_angstrom": [[11.361, 0.0, 0.0], [0.0, 11.361, 0.0], [0.0, 0.0, 33.181]], "sites_fractional": [["Ge", 0.0031, 0.9971, 0.423], ["Ge", 0.264, 0.2578, 0.4244], ["Ge", 0.9936, 0.4853, 0.4357], ["Ge", 0.2795, 0.7614, 0.4154], ["Ge", 0.4889, 0.9536, 0.4321], ["Ge", 0.7726, 0.2822, 0.4379], ["Ge", 0.5288, 0.5262, 0.423], ["Ge", 0.7558, 0.7228, 0.4325], ["Ge", 0.1231, 0.3769, 0.3868], ["Ge", 0.3888, 0.1138, 0.3891], ["Ge", 0.134, 0.8807, 0.3812], ["Ge", 0.3903, 0.6218, 0.3774], ["Ge", 0.6376, 0.3738, 0.3873], ["Ge", 0.8742, 0.1392, 0.3902], ["Ge", 0.6427, 0.871, 0.3885], ["Ge", 0.8901, 0.619, 0.3874], ["Ge", 0.0007, 0.2523, 0.3436], ["Ge", 0.2583, 0.0086, 0.3417], ["Ge", 0.0017, 0.7506, 0.343], ["Ge", 0.2487, 0.499, 0.3425], ["Ge", 0.5049, 0.2494, 0.3454], ["Ge", 0.7547, 0.0063, 0.3453], ["Ge", 0.5133, 0.7579, 0.3412], ["Ge", 0.7559, 0.502, 0.3435], ["Ge", 0.125, 0.125, 0.2996], ["Ge", 0.375, 0.375, 0.2996], ["Ge", 0.125, 0.625, 0.2996], ["Ge", 0.375, 0.875, 0.2996], ["Ge", 0.625, 0.125, 0.2996], ["Ge", 0.875, 0.375, 0.2996], ["Ge", 0.625, 0.625, 0.2996], ["Ge", 0.875, 0.875, 0.2996], ["Ge", 0.0, 0.0, 0.2568], ["Ge", 0.25, 0.25, 0.2568], ["Ge", 0.0, 0.5, 0.2568], ["Ge", 0.25, 0.75, 0.2568], ["Ge", 0.5, 0.0, 0.2568], ["Ge", 0.75, 0.25, 0.2568], ["Ge", 0.5, 0.5, 0.2568], ["Ge", 0.75, 0.75, 0.2568], ["Ge", 0.125, 0.375, 0.214], ["Ge", 0.375, 0.125, 0.214], ["Ge", 0.125, 0.875, 0.214], ["Ge", 0.375, 0.625, 0.214], ["Ge", 0.625, 0.375, 0.214], ["Ge", 0.875, 0.125, 0.214], ["Ge", 0.625, 0.875, 0.214], ["Ge", 0.875, 0.625, 0.214], ["Ge", 0.0, 0.25, 0.1712], ["Ge", 0.25, 0.0, 0.1712], ["Ge", 0.0, 0.75, 0.1712], ["Ge", 0.25, 0.5, 0.1712], ["Ge", 0.5, 0.25, 0.1712], ["Ge", 0.75, 0.0, 0.1712], ["Ge", 0.5, 0.75, 0.1712], ["Ge", 0.75, 0.5, 0.1712], ["Ge", 0.125, 0.125, 0.1284], ["Ge", 0.375, 0.375, 0.1284], ["Ge", 0.125, 0.625, 0.1284], ["Ge", 0.375, 0.875, 0.1284], ["Ge", 0.625, 0.125, 0.1284], ["Ge", 0.875, 0.375, 0.1284], ["Ge", 0.625, 0.625, 0.1284], ["Ge", 0.875, 0.875, 0.1284], ["Ge", 0.0017, 0.9991, 0.0837], ["Ge", 0.2518, 0.2484, 0.088], ["Ge", 0.9995, 0.5034, 0.0834], ["Ge", 0.2499, 0.7507, 0.084], ["Ge", 0.5064, 0.9915, 0.0844], ["Ge", 0.754, 0.2462, 0.088], ["Ge", 0.4995, 0.5061, 0.084], ["Ge", 0.7555, 0.7462, 0.0845], ["Ge", 0.1334, 0.3762, 0.0455], ["Ge", 0.3805, 0.1254, 0.0474], ["Ge", 0.1317, 0.8773, 0.0396], ["Ge", 0.3777, 0.639, 0.0386], ["Ge", 0.6321, 0.3702, 0.0485], ["Ge", 0.8767, 0.1319, 0.0434], ["Ge", 0.6313, 0.8626, 0.0402], ["Ge", 0.8825, 0.6338, 0.0372], ["Ge", 0.026, 0.2363, 0.0032], ["Ge", 0.2436, 0.0307, 0.0019], ["Ge", 0.0245, 0.7519, 0.9908], ["Ge", 0.2819, 0.4738, 0.0038], ["Ge", 0.4938, 0.2609, 0.0065], ["Ge", 0.7612, 0.9963, 0.0024], ["Ge", 0.4904, 0.7738, 0.9889], ["Ge", 0.7489, 0.49, 0.0044], ["Si", 0.7969, 0.7009, 0.5305], ["Si", 0.936, 0.8245, 0.6662], ["O", 0.5012, 0.7959, 0.6932], ["Si", 0.1445, 0.5658, 0.9396], ["O", 0.6885, 0.6498, 0.9109], ["O", 0.0829, 0.6357, 0.6051], ["O", 0.4647, 0.583, 0.745], ["O", 0.0099, 0.3595, 0.6599], ["Si", 0.3838, 0.4257, 0.4817], ["Si", 0.1637, 0.0945, 0.5709], ["Zr", 0.3811, 0.6234, 0.7923], ["O", 0.1084, 0.8294, 0.773], ["O", 0.224, 0.8912, 0.8999], ["O", 0.4797, 0.9098, 0.9647], ["O", 0.8811, 0.3712, 0.8946], ["O", 0.6456, 0.5995, 0.6806], ["O", 0.8019, 0.8398, 0.5383], ["O", 0.7083, 0.2303, 0.4808], ["Si", 0.0211, 0.9273, 0.7903], ["Zr", 0.2684, 0.8256, 0.5604], ["O", 0.6907, 0.62, 0.5488], ["O", 0.3348, 0.8166, 0.7512], ["Zr", 0.1771, 0.2686, 0.6447], ["Zr", 0.1556, 0.7653, 0.8663], ["O", 0.238, 0.4289, 0.6313], ["O", 0.2067, 0.7062, 0.519], ["O", 0.0961, 0.1652, 0.6073], ["Si", 0.5023, 0.433, 0.8569], ["O", 0.1945, 0.6589, 0.442], ["Zr", 0.5066, 0.1343, 0.8383], ["Si", 0.0384, 0.0588, 0.8711], ["Si", 0.8571, 0.6272, 0.7193], ["O", 0.3297, 0.9428, 0.6824], ["Zr", 0.8816, 0.6534, 0.8068], ["Zr", 0.8195, 0.3232, 0.6445], ["O", 0.8353, 0.4817, 0.8105], ["O", 0.6288, 0.5302, 0.9741], ["O", 0.2521, 0.1988, 0.5544], ["Zr", 0.7064, 0.2009, 0.5427], ["O", 0.6866, 0.8517, 0.7393], ["O", 0.2904, 0.7798, 0.8233], ["Zr", 0.54, 0.053, 0.9318], ["Si", 0.5687, 0.8522, 0.822], ["O", 0.0117, 0.7004, 0.8409], ["O", 0.2972, 0.052, 0.9525], ["Si", 0.7572, 0.9316, 0.7695], ["Si", 0.5794, 0.5812, 0.9321], ["O", 0.9648, 0.0057, 0.9088], ["O", 0.355, 0.1531, 0.73], ["O", 0.5603, 0.9683, 0.4786], ["O", 0.4019, 0.5166, 0.8368], ["O", 0.3676, 0.3735, 0.4352], ["O", 0.0538, 0.4003, 0.7397], ["O", 0.9809, 0.1641, 0.8467], ["Si", 0.9942, 0.7268, 0.5833], ["O", 0.056, 0.8353, 0.5597], ["O", 0.8777, 0.9115, 0.9792], ["O", 0.5283, 0.4821, 0.9021], ["Zr", 0.6718, 0.2043, 0.7379], ["O", 0.6786, 0.9374, 0.8105], ["O", 0.7861, 0.2273, 0.6006], ["O", 0.4229, 0.8906, 0.5397], ["O", 0.799, 0.6825, 0.4813], ["O", 0.8366, 0.2221, 0.6975], ["O", 0.2556, 0.0146, 0.7924], ["Zr", 0.9363, 0.9569, 0.5269], ["Si", 0.7072, 0.7626, 0.8826], ["O", 0.4663, 0.2967, 0.855], ["O", 0.3353, 0.1996, 0.6455], ["O", 0.381, 0.0847, 0.5003], ["O", 0.1101, 0.1083, 0.9974], ["O", 0.2173, 0.2224, 0.4739], ["O", 0.2098, 0.557, 0.7718], ["O", 0.2367, 0.9823, 0.5867], ["Si", 0.9355, 0.3927, 0.9384], ["O", 0.1882, 0.629, 0.899], ["O", 0.9566, 0.9295, 0.4661], ["O", 0.8361, 0.4013, 0.9729], ["O", 0.6201, 0.6511, 0.425], ["O", 0.5707, 0.1584, 0.7832], ["O", 0.2822, 0.7058, 0.6887], ["Zr", 0.4209, 0.0949, 0.6799], ["O", 0.5844, 0.1333, 0.6934], ["O", 0.6755, 0.3815, 0.5495], ["O", 0.0335, 0.0502, 0.7647], ["O", 0.6785, 0.3785, 0.7538], ["O", 0.3947, 0.0543, 0.8846], ["O", 0.6978, 0.0459, 0.9584], ["Si", 0.3128, 0.2043, 0.511], ["O", 0.0802, 0.0572, 0.5344], ["O", 0.7584, 0.6295, 0.7541], ["O", 0.0489, 0.5425, 0.4816], ["O", 0.2693, 0.4966, 0.4958], ["Si", 0.1409, 0.4278, 0.7787], ["O", 0.9212, 0.792, 0.6198], ["O", 0.6589, 0.3686, 0.6664], ["O", 0.5365, 0.7366, 0.7957], ["O", 0.9731, 0.6441, 0.7492], ["Zr", 0.138, 0.7062, 0.7296], ["O", 0.7768, 0.2751, 0.8138], ["O", 0.1419, 0.6519, 0.9794], ["O", 0.2215, 0.3096, 0.7798], ["O", 0.0027, 0.7882, 0.937], ["O", 0.6176, 0.0952, 0.8788], ["Si", 0.3662, 0.818, 0.6999], ["O", 0.4542, 0.9395, 0.813], ["O", 0.0624, 0.4261, 0.8189], ["Si", 0.0176, 0.4545, 0.6962], ["Si", 0.2695, 0.0244, 0.9055], ["Si", 0.7173, 0.3996, 0.7995], ["Si", 0.6452, 0.4992, 0.6475], ["O", 0.7934, 0.0603, 0.7509], ["Si", 0.1792, 0.6053, 0.4874], ["Zr", 0.2046, 0.1521, 0.7554], ["O", 0.4041, 0.3154, 0.5113], ["O", 0.7581, 0.7201, 0.84], ["Zr", 0.5978, 0.6941, 0.7294], ["O", 0.0128, 0.5125, 0.9351], ["O", 0.8455, 0.7371, 0.6897], ["Zr", 0.9441, 0.0933, 0.7104], ["O", 0.0517, 0.9451, 0.8388], ["O", 0.1092, 0.5611, 0.6885], ["O", 0.4971, 0.5097, 0.4752], ["O", 0.0634, 0.8014, 0.6871], ["O", 0.3124, 0.7145, 0.6024], ["O", 0.4826, 0.6784, 0.9459], ["Si", 0.673, 0.5001, 0.5743], ["O", 0.5819, 0.8263, 0.8704], ["O", 0.014, 0.2802, 0.9522], ["Zr", 0.2235, 0.6005, 0.6357], ["O", 0.1115, 0.1694, 0.7012], ["O", 0.8869, 0.8734, 0.7841], ["O", 0.7936, 0.8537, 0.905], ["O", 0.2385, 0.4671, 0.9526], ["O", 0.1657, 0.1044, 0.886], ["O", 0.3701, 0.8561, 0.4445], ["O", 0.8846, 0.3843, 0.4525], ["O", 0.8812, 0.5026, 0.6967], ["O", 0.4018, 0.3807, 0.9979], ["O", 0.5139, 0.2036, 0.9585], ["Si", 0.9054, 0.8944, 0.9312], ["Zr", 0.9263, 0.3289, 0.8403], ["O", 0.9086, 0.9624, 0.6752], ["Si", 0.4865, 0.0037, 0.5201], ["O", 0.5701, 0.0877, 0.5473], ["O", 0.7681, 0.4914, 0.6156], ["O", 0.6176, 0.4532, 0.8286], ["Si", 0.3263, 0.8939, 0.7943], ["O", 0.9138, 0.6484, 0.5531], ["O", 0.5622, 0.5156, 0.6074], ["O", 0.8369, 0.0915, 0.5343]]}, "structure_after_r2scan": {"lattice_angstrom": [[11.361, 0.0, 0.0], [0.0, 11.361, 0.0], [0.0, 0.0, 33.181]], "sites_fractional": [["Ge", 0.9889, 0.9891, 0.4208], ["Ge", 0.2555, 0.2562, 0.4224], ["Ge", 0.9847, 0.4805, 0.4344], ["Ge", 0.2699, 0.7604, 0.4146], ["Ge", 0.4774, 0.9532, 0.431], ["Ge", 0.7642, 0.2801, 0.4361], ["Ge", 0.5232, 0.5266, 0.4232], ["Ge", 0.7441, 0.7202, 0.4315], ["Ge", 0.1171, 0.3759, 0.3861], ["Ge", 0.3821, 0.1134, 0.3889], ["Ge", 0.1279, 0.8781, 0.3798], ["Ge", 0.3832, 0.6203, 0.3784], ["Ge", 0.632, 0.3759, 0.3872], ["Ge", 0.8672, 0.1382, 0.389], ["Ge", 0.6349, 0.8712, 0.3894], ["Ge", 0.8822, 0.6176, 0.3881], ["Ge", 0.9977, 0.2498, 0.3427], ["Ge", 0.2549, 0.0067, 0.341], ["Ge", 0.996, 0.7462, 0.3423], ["Ge", 0.2458, 0.4968, 0.3419], ["Ge", 0.5021, 0.2484, 0.3449], ["Ge", 0.7501, 0.0016, 0.3444], ["Ge", 0.5092, 0.7546, 0.3414], ["Ge", 0.7531, 0.5, 0.3428], ["Ge", 0.125, 0.125, 0.2996], ["Ge", 0.375, 0.375, 0.2996], ["Ge", 0.125, 0.625, 0.2996], ["Ge", 0.375, 0.875, 0.2996], ["Ge", 0.625, 0.125, 0.2996], ["Ge", 0.875, 0.375, 0.2996], ["Ge", 0.625, 0.625, 0.2996], ["Ge", 0.875, 0.875, 0.2996], ["Ge", 0.0, 0.0, 0.2568], ["Ge", 0.25, 0.25, 0.2568], ["Ge", 0.0, 0.5, 0.2568], ["Ge", 0.25, 0.75, 0.2568], ["Ge", 0.5, 0.0, 0.2568], ["Ge", 0.75, 0.25, 0.2568], ["Ge", 0.5, 0.5, 0.2568], ["Ge", 0.75, 0.75, 0.2568], ["Ge", 0.125, 0.375, 0.214], ["Ge", 0.375, 0.125, 0.214], ["Ge", 0.125, 0.875, 0.214], ["Ge", 0.375, 0.625, 0.214], ["Ge", 0.625, 0.375, 0.214], ["Ge", 0.875, 0.125, 0.214], ["Ge", 0.625, 0.875, 0.214], ["Ge", 0.875, 0.625, 0.214], ["Ge", 0.0, 0.25, 0.1712], ["Ge", 0.25, 0.0, 0.1712], ["Ge", 0.0, 0.75, 0.1712], ["Ge", 0.25, 0.5, 0.1712], ["Ge", 0.5, 0.25, 0.1712], ["Ge", 0.75, 0.0, 0.1712], ["Ge", 0.5, 0.75, 0.1712], ["Ge", 0.75, 0.5, 0.1712], ["Ge", 0.125, 0.125, 0.1284], ["Ge", 0.375, 0.375, 0.1284], ["Ge", 0.125, 0.625, 0.1284], ["Ge", 0.375, 0.875, 0.1284], ["Ge", 0.625, 0.125, 0.1284], ["Ge", 0.875, 0.375, 0.1284], ["Ge", 0.625, 0.625, 0.1284], ["Ge", 0.875, 0.875, 0.1284], ["Ge", 0.9979, 0.0009, 0.0835], ["Ge", 0.2494, 0.2497, 0.0877], ["Ge", 0.997, 0.5044, 0.0829], ["Ge", 0.2447, 0.7526, 0.0846], ["Ge", 0.5027, 0.9939, 0.0852], ["Ge", 0.7519, 0.2482, 0.0879], ["Ge", 0.4961, 0.5073, 0.0846], ["Ge", 0.7538, 0.7473, 0.0848], ["Ge", 0.1272, 0.3735, 0.0443], ["Ge", 0.3765, 0.1254, 0.0462], ["Ge", 0.1246, 0.8769, 0.039], ["Ge", 0.3699, 0.6384, 0.04], ["Ge", 0.6246, 0.3691, 0.0483], ["Ge", 0.8696, 0.1309, 0.0423], ["Ge", 0.6245, 0.863, 0.0421], ["Ge", 0.8747, 0.6336, 0.0358], ["Ge", 0.0214, 0.231, 0.0027], ["Ge", 0.2375, 0.0281, 0.0019], ["Ge", 0.0128, 0.7544, 0.9898], ["Ge", 0.2766, 0.4749, 0.0047], ["Ge", 0.4855, 0.2638, 0.0052], ["Ge", 0.7456, 0.997, 0.0034], ["Ge", 0.4835, 0.7703, 0.9926], ["Ge", 0.7426, 0.4859, 0.0044], ["Si", 0.7746, 0.6958, 0.5286], ["Si", 0.9055, 0.8224, 0.6654], ["O", 0.4696, 0.7968, 0.6952], ["Si", 0.135, 0.5649, 0.9404], ["O", 0.6678, 0.6428, 0.9066], ["O", 0.0553, 0.6371, 0.6053], ["O", 0.4306, 0.5801, 0.7453], ["O", 0.9777, 0.357, 0.6595], ["Si", 0.3746, 0.4224, 0.4802], ["Si", 0.1364, 0.0947, 0.5687], ["Zr", 0.3466, 0.6187, 0.7928], ["O", 0.0739, 0.8277, 0.7722], ["O", 0.202, 0.8897, 0.9], ["O", 0.4589, 0.9017, 0.9667], ["O", 0.8634, 0.3729, 0.899], ["O", 0.6109, 0.5985, 0.6799], ["O", 0.7779, 0.8355, 0.5351], ["O", 0.6951, 0.2322, 0.4793], ["Si", 0.9902, 0.9274, 0.7903], ["Zr", 0.2457, 0.8249, 0.5604], ["O", 0.6654, 0.6193, 0.5473], ["O", 0.2999, 0.8128, 0.7514], ["Zr", 0.1445, 0.2667, 0.6438], ["Zr", 0.1234, 0.7642, 0.8687], ["O", 0.2058, 0.4269, 0.631], ["O", 0.1881, 0.7007, 0.5205], ["O", 0.0674, 0.1641, 0.6052], ["Si", 0.4726, 0.432, 0.8566], ["O", 0.1773, 0.6679, 0.4427], ["Zr", 0.4873, 0.1304, 0.8392], ["Si", 0.0115, 0.0592, 0.871], ["Si", 0.8248, 0.6255, 0.7183], ["O", 0.2928, 0.9377, 0.6822], ["Zr", 0.8542, 0.6517, 0.8061], ["Zr", 0.7884, 0.3226, 0.6434], ["O", 0.8056, 0.481, 0.8119], ["O", 0.638, 0.5007, 0.9657], ["O", 0.2241, 0.1995, 0.5521], ["Zr", 0.6825, 0.2009, 0.5405], ["O", 0.658, 0.8459, 0.7402], ["O", 0.2549, 0.7766, 0.8234], ["Zr", 0.5118, 0.0499, 0.9337], ["Si", 0.5363, 0.8485, 0.8218], ["O", 0.9826, 0.6976, 0.8408], ["O", 0.2883, 0.0496, 0.9512], ["Si", 0.7252, 0.9304, 0.7698], ["Si", 0.5682, 0.5709, 0.9315], ["O", 0.9338, 0.0062, 0.9077], ["O", 0.3239, 0.1438, 0.7296], ["O", 0.5409, 0.9699, 0.4789], ["O", 0.3661, 0.5091, 0.8367], ["O", 0.3598, 0.3703, 0.4341], ["O", 0.0188, 0.3996, 0.7393], ["O", 0.9556, 0.1662, 0.8468], ["Si", 0.9674, 0.7269, 0.5827], ["O", 0.0299, 0.8334, 0.5583], ["O", 0.8568, 0.9099, 0.978], ["O", 0.4991, 0.4835, 0.9013], ["Zr", 0.6387, 0.2016, 0.7362], ["O", 0.643, 0.9383, 0.8101], ["O", 0.7578, 0.2275, 0.5995], ["O", 0.401, 0.8908, 0.5403], ["O", 0.7873, 0.6729, 0.48], ["O", 0.8024, 0.2186, 0.6961], ["O", 0.2212, 0.0109, 0.7922], ["Zr", 0.9111, 0.9538, 0.5245], ["Si", 0.6811, 0.7607, 0.8809], ["O", 0.4462, 0.2933, 0.8552], ["O", 0.3015, 0.1969, 0.6456], ["O", 0.3557, 0.0818, 0.5001], ["O", 0.1024, 0.1015, 0.9956], ["O", 0.1997, 0.2234, 0.4713], ["O", 0.1759, 0.5547, 0.7712], ["O", 0.2095, 0.9832, 0.5853], ["Si", 0.929, 0.3873, 0.9415], ["O", 0.1674, 0.6254, 0.8979], ["O", 0.9335, 0.9256, 0.4634], ["O", 0.8446, 0.3904, 0.9807], ["O", 0.6013, 0.66, 0.4277], ["O", 0.5432, 0.1554, 0.7825], ["O", 0.2519, 0.7014, 0.689], ["Zr", 0.3875, 0.0887, 0.6786], ["O", 0.5499, 0.1317, 0.6919], ["O", 0.6472, 0.3811, 0.5487], ["O", 0.001, 0.0498, 0.7644], ["O", 0.6576, 0.3721, 0.7552], ["O", 0.369, 0.0544, 0.8826], ["O", 0.6678, 0.0454, 0.9619], ["Si", 0.2898, 0.2036, 0.5095], ["O", 0.0543, 0.0556, 0.5319], ["O", 0.7268, 0.6247, 0.7532], ["O", 0.04, 0.5361, 0.4806], ["O", 0.2637, 0.5012, 0.4925], ["Si", 0.1081, 0.4251, 0.7779], ["O", 0.8932, 0.7939, 0.6185], ["O", 0.6271, 0.3687, 0.6653], ["O", 0.5033, 0.7321, 0.796], ["O", 0.9409, 0.6437, 0.7481], ["Zr", 0.1066, 0.7047, 0.7293], ["O", 0.7396, 0.2782, 0.8216], ["O", 0.1324, 0.6588, 0.9777], ["O", 0.1916, 0.3092, 0.7774], ["O", 0.984, 0.7896, 0.9347], ["O", 0.5934, 0.0855, 0.8808], ["Si", 0.3335, 0.8151, 0.7004], ["O", 0.4211, 0.9345, 0.8128], ["O", 0.0309, 0.4223, 0.8184], ["Si", 0.9856, 0.4532, 0.6955], ["Si", 0.2468, 0.0233, 0.9049], ["Si", 0.6873, 0.3985, 0.8014], ["Si", 0.614, 0.4993, 0.6463], ["O", 0.7599, 0.0587, 0.7505], ["Si", 0.1667, 0.6045, 0.4864], ["Zr", 0.1737, 0.1491, 0.7546], ["O", 0.3839, 0.3122, 0.5107], ["O", 0.7304, 0.726, 0.8372], ["Zr", 0.5654, 0.6898, 0.73], ["O", 0.0048, 0.5077, 0.9384], ["O", 0.8139, 0.7342, 0.6881], ["Zr", 0.9116, 0.092, 0.7099], ["O", 0.0227, 0.945, 0.8387], ["O", 0.0779, 0.5589, 0.6878], ["O", 0.4927, 0.4999, 0.4752], ["O", 0.0326, 0.7976, 0.6862], ["O", 0.2858, 0.7174, 0.604], ["O", 0.482, 0.6665, 0.9522], ["Si", 0.6444, 0.5005, 0.573], ["O", 0.5534, 0.822, 0.87], ["O", 0.0103, 0.2733, 0.9512], ["Zr", 0.1952, 0.5993, 0.6356], ["O", 0.0789, 0.1673, 0.7008], ["O", 0.8552, 0.8754, 0.785], ["O", 0.7668, 0.8486, 0.9054], ["O", 0.2348, 0.4722, 0.9531], ["O", 0.1389, 0.1014, 0.8871], ["O", 0.3578, 0.8575, 0.4436], ["O", 0.8779, 0.3782, 0.4514], ["O", 0.8492, 0.501, 0.6956], ["O", 0.4054, 0.3938, 0.9989], ["O", 0.4914, 0.2072, 0.9565], ["Si", 0.881, 0.8918, 0.9301], ["Zr", 0.8958, 0.3302, 0.8435], ["O", 0.8772, 0.9597, 0.6752], ["Si", 0.4634, 0.0034, 0.5195], ["O", 0.5457, 0.0899, 0.5464], ["O", 0.7376, 0.4918, 0.615], ["O", 0.5835, 0.46, 0.8269], ["Si", 0.2921, 0.8905, 0.7946], ["O", 0.888, 0.6449, 0.5534], ["O", 0.5329, 0.5168, 0.6058], ["O", 0.8109, 0.0867, 0.534]]}, "definitions": "The barrier for holes is the channel's valence edge less the insulator's, and that for electrons is the insulator's conduction edge less the channel's. By our own rule, the glass's valence edge passes over one filled level for every 20 anions, which in oxides usually puts it 0.2 to 0.7 eV under the highest, and with nitrogen can put it further. Its conduction edge passes over up to as many empty levels that are spread over fewer than ten atoms.", "run_times": ["r²SCAN and HSE06 on the channel's crystal in our DFT code (8 atoms): 44 s on 16 vCPUs (Intel Xeon).", "melt, quench and vibrations of the glass with PET-MAD, 6 runs (105 atoms): 914 to 1,838 s each on 4 vCPUs (AMD EPYC, Intel Xeon).", "r²SCAN relaxation of the glass in our DFT code, 6 runs (105 atoms): 167 to 313 s each on 16 vCPUs (AMD EPYC).", "levels of the glass in our DFT code, once with HSE06 and twice with dielectric-dependent PBE0, 6 runs (105 atoms): 193 to 270 s each on 16 vCPUs (AMD EPYC).", "melt and quench of the insulator on the channel with PET-MAD, 10 runs (239 atoms): 1,004 to 1,331 s each on 16 vCPUs (AMD EPYC).", "r²SCAN relaxation of the stack in our DFT code, 10 runs (239 atoms): 202 to 715 s each on 16 vCPUs (AMD EPYC, Intel Xeon)."]}